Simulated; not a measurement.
{"formula": "MgB2C2", "space_group": "Cmce", "property": "point defect", "of": {"defect": "Al on C's site", "site": ["C", "16g", 0.1245, 0.1746, 0.2238]}, "method": {"name": "HSE06 supercell at one k-point, with the atoms held where r²SCAN left them after a search in PBEsol, and corrected for its size", "program": "VASP 6.6.1, with our DFT code for the band gap and the permittivities, our DFT code for the step to the valence-band top, and pydefect 0.10.1 for the correction", "known_error": "Only two deep acceptors' levels were checked, which were 0.06 and 0.13 eV deeper than measured. Any check of this hybrid's levels against measurement, here or in the notes, used r²SCAN's step from the supercell's highest filled level to the valence-band top. None was repeated with the hybrid's own step, which is used here. That step is calculated in our DFT code, and is taken to be the same in VASP."}, "notes": ["The remaining notes are on the crystal's structure and ground state.", "The gap in r²SCAN is typically 20 to 30% too narrow, by our tests."], "caution": "Some of these results are doubtful; see the notes after them.", "values": {"host_band_gap_eV": 1.89, "stable_charges": [3, 2, 1, 0], "further_charges_may_be_stable": true, "transition_levels": [{"charges": "+3/+2", "above_valence_band_eV": 0.73, "below_conduction_band_eV": 1.16}, {"charges": "+2/+1", "above_valence_band_eV": 0.9, "below_conduction_band_eV": 0.99}, {"charges": "+1/0", "above_valence_band_eV": 1.84, "below_conduction_band_eV": 0.05, "kind": "shallow donor"}]}, "structure": {"cell": {"a": 10.881, "b": 9.429, "c": 7.413}, "sites": [["Mg", "8d", 0.1523, 0, 0], ["Mg", "8f", 0, 0.221, 0.4893], ["B", "8e", 0.25, 0.0941, 0.25], ["B", "8f", 0, 0.0883, 0.2242], ["B", "16g", 0.1278, 0.1592, 0.7448], ["C", "8e", 0.25, 0.4267, 0.25], ["C", "8f", 0, 0.0795, 0.7696], ["C", "16g", 0.1245, 0.1746, 0.2238]], "relaxed_in": "r²SCAN", "starting_structure": "a calculated one from the Materials Project"}, "ground_state": {"method": "r²SCAN", "program": "our DFT code", "energy_above_hull_meV_per_atom": 0, "magnetic_order": "none"}, "notes_on_the_results": {"notes": ["Charges from +3 to −1 were calculated, in a supercell of 120 atoms whose images lie 10.3 Å apart. There, at one mean-value k-point, away from Γ, VASP relaxed 15 defect structures with PBEsol, and then, with r²SCAN, the best at each charge that the defect held. A relaxation stops, often at its first step in the second functional, once it is predicted to gain under 4 meV more in the first or 8 meV in the second, and that gain is counted. One that runs out of steps may have up to 50 meV left. The size correction (after Kumagai and Oba) uses a static permittivity of 9.4 to 14.5 by axis. Of three sites it is on the one that is lowest at a charge of −1, by 0.34 and 0.72 eV in PBEsol. Its other charges were started only there, and on another site its levels may differ.", "VASP then ran HSE06 on four of the defect's structures and on the perfect cell, with the atoms held. Those are the states that were stable in r²SCAN or might become so, and the hybrid hasn't tested any other charge. The valence-band top is the perfect cell's highest level, moved by HSE06's own step from its k-point to the true top, and the gap of 1.9 eV is HSE06's by our DFT code. The step from the perfect cell's highest filled level to the valence-band top is 0.09 eV, by two HSE06 runs in our DFT code on r²SCAN's structures: the perfect supercell at its one k-point, and the crystal's own cell on a k-mesh. Having only one k-point shifts that level, usually downwards through the exact exchange, and counting the step from it cancels that error.", "As the Fermi level rises through the gap, the defect's charge goes from +3 to +2, then +1, then 0. (+3/+2) lies 0.73 eV above the valence-band top and 1.16 eV below the conduction-band bottom. (+2/+1) lies 0.90 eV above the valence-band top and 0.99 eV below the conduction-band bottom. (+1/0) is shallow: no deeper state of its electron was found, and a hydrogen-like model with a calculated band mass of 0.62 free-electron masses binds it by roughly 0.054 eV. No negative state was found to be stable in the gap.", "Counting from the valence-band top, the study from r²SCAN's energies, in the same gap, has (+3/+2) at 0.81 eV; (+2/+1) at 1.09 eV; (+1/0) shallow, about 0.054 eV from the conduction-band bottom by a hydrogen-like model.", "At a charge of +1, it has 6 B at 2.16 to 2.64 Å, 4 C at 2.18 to 2.63 Å and 3 Mg at 2.64 to 2.86 Å, where C had 3 B at 1.58 Å and 2 Mg at 2.36 to 2.41 Å (of which 1 B is now 3.17 Å away), and lies 2.0 Å off the site. At a charge of +2, with one unpaired electron and 34% of the atoms' spin on two B, it has 6 B at 2.16 to 2.54 Å, 5 C at 2.20 to 2.61 Å and 4 Mg at 2.68 to 3.08 Å, where C had 3 B at 1.58 Å, 2 Mg at 2.36 to 2.41 Å and 1 C at 2.76 Å (of which 1 B is now 3.54 Å away), and lies 2.1 Å off the site. At a charge of +3, it has 5 C at 2.16 to 2.37 Å and 6 B at 2.29 to 2.46 Å, where C had 3 B at 1.58 Å and 2 Mg at 2.36 to 2.41 Å (of which 2 Mg are now 4.54 to 4.66 Å away and 1 B is now 3.88 Å away), and lies 2.6 Å off the site.", "In HSE06 some of the charge is in a band at a charge of 0, so that state is left out.", "These further numbers aren't settled. A state at a charge of 0 isn't counted, since some of the charge is in a band. If it is counted, then by HSE06's own states, at +3, +2, +1 and 0, (+1/0) lies 0.15 eV below the conduction-band bottom. The energy of so spread an electron depends on the cell. At its one k-point, the perfect crystal's lowest empty level lies 0.27 eV above the conduction-band bottom, and the electron gains up to 0.11 eV by exchange with itself.", "No charge more positive than +3 was calculated, though it may reach one, so a level may be missing. At a charge of +1, +2 and +3 it has moved so far that it is really an interstitial beside a vacancy. Only the nearest neighbours are listed, so longer bonds may be left out.", "A shallow level's depth isn't the hybrid's own, since the model takes its mass and permittivity from the study in r²SCAN. The charge +2 is stable by only 0.09 eV, which is within this method's error, so it may not be stable at all."]}, "run_times": {"this_property": ["Our DFT code, r²SCAN single point (40 atoms, 32 k-points): 12 s on 4 vCPUs (AMD EPYC).", "Our DFT code, HSE06 single point with band energies (40 atoms, 48 k-points, bands at 3 k-points): 4.1 min on 16 vCPUs (AMD EPYC).", "Our DFT code, r²SCAN single point with band energies (40 atoms, 48 k-points, bands at 4 k-points): 7 s on 16 vCPUs (AMD EPYC).", "Our DFT code, r²SCAN DFPT Γ-point phonons, permittivity and Born charges with their ground state (40 atoms, 72 k-points, further k-points of its own for the field's response): 3.1 min on 16 vCPUs (AMD EPYC).", "pydefect, finite-size charge corrections, 19 runs: 2 to 4 s each on 4 vCPUs, summing to 51 s.", "Our DFT code, HSE06 single point of the perfect supercell for the step to the valence-band top (120 atoms, 1 k-point): 35 s on 16 vCPUs (Intel Xeon).", "Our DFT code, HSE06 single point with band edges for the step to the valence-band top (40 atoms, 64 k-points): 70 s on 16 vCPUs (Intel Xeon).", "Its runs, timed or not, include those on the perfect crystal, and the semilocal search for the defect's structures."]}}